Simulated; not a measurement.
{"formula": "YNbO2(SeO3)2", "space_group": "Cmce", "property": "surface energy and band edges", "of": {"face": "(0 1 0)", "termination": "half a plane of O, with O at 0.21 Å beneath it as cut"}, "method": {"name": "r²SCAN on a slab, with HSE06 for the band edges that are marked so", "program": "dft", "known_error": "In our tests on ten faces, ionisation energies were on average 0.4 eV off in HSE06 and 0.8 in r²SCAN, and up to 1.1 and 1.7 too low (MgO), and seven faces' affinities 0.3 and 0.4 eV off on average, and up to 0.9 and 1.2; the surface energy is untested."}, "notes": ["The band edges are the crystal's own, and leave out the face's states in the gap.", "The cut leaves half of one plane on each side, and a face that ends in a whole plane can have very different values.", "The cut breaks 4.9 Y–O (2.35 Å) and 2.4 Nb–O (2.19 Å) bonds per nm², for the two new faces together.", "The slab is bare and stoichiometric. A learned potential (PET-OMat) chose its cut and starting positions, from which r²SCAN relaxed it, with its middle held. A reconstruction may have been missed.", "The remaining notes are on the crystal's structure and ground state.", "The gap in r²SCAN is typically 20 to 30% too narrow, by our tests."], "values": {"surface_energy_J_per_m2": 0.61, "ionisation_energy_eV": 7.09, "electron_affinity_eV": 4.31, "ionisation_energy_hse06_eV": 7.85, "electron_affinity_hse06_eV": 4.02, "gap_at_face_eV": 1.11, "filled_surface_states_above_valence_top_eV": 0.88, "empty_surface_states_below_conduction_bottom_eV": 0.8, "tensile_surface_stress_averaged_over_directions_N_per_m": 0.9, "outer_atoms_move_out_from_slab_middle_A": {"O": -0.06}}, "structure": {"cell": {"a": 7.582, "b": 7.964, "c": 21.573}, "sites": [["Y", "8d", 0.246, 0, 0], ["Nb", "8e", 0.25, -0.0016, 0.25], ["Se", "8f", 0, 0.147, 0.1326], ["Se", "8f", 0, 0.1851, 0.4026], ["O", "8e", 0.25, 0.2729, 0.25], ["O", "8f", 0, 0.0138, 0.5655], ["O", "8f", 0, 0.0241, 0.2713], ["O", "8f", 0, 0.0753, 0.0581], ["O", "16g", 0.1759, 0.0295, 0.1581], ["O", "16g", 0.1753, 0.2469, 0.9459]], "relaxed_in": "r²SCAN", "starting_structure": "a calculated one from the Materials Cloud three-dimensional crystals database, as copied in the data set Massive Atomic Diversity", "slab": {"atoms": 240, "thickness_A": 19.9, "surface_cell": {"a": 7.58, "b": 21.57, "gamma": 90.0}}}, "ground_state": {"method": "r²SCAN", "program": "dft", "energy_above_hull_meV_per_atom": 0, "magnetic_order": "none"}, "run_times": {"this_property": ["The learned potential PET-OMat, first guess at the structure, which DFT may not use (48 atoms): 14 s on 4 vCPUs (AMD EPYC).", "The learned potential PET-OMat, screening and relaxations of candidate slabs, 4 runs: from 4.2 min (at most 128 atoms, 1 face) to 20 min (at most 200 atoms, 11 faces) on 16 vCPUs (AMD EPYC), summing to 35 min.", "r²SCAN relaxation in a fixed cell, 7 runs (cell with vacuum): from 42 s (96 atoms, 3 k-points, 8 steps) to 5.8 min (144 atoms, 14 k-points, 9 steps) on 16 vCPUs (AMD EPYC), summing to 15 min.", "r²SCAN single point, 12 runs: from 20 s (96 atoms, 3 k-points, cell with vacuum) to 11 min (144 atoms, 30 k-points, cell with vacuum) on 16 vCPUs (AMD EPYC), summing to 28 min.", "r²SCAN single point, 3 runs (48 atoms): from 24 s (21 k-points) to 36 s (20 k-points) on 4 vCPUs (AMD EPYC), summing to 92 s.", "r²SCAN single point with band energies, 3 runs (cell with vacuum): from 2.5 min (144 atoms, 4 k-points, bands at 14 k-points) to 7.2 min (144 atoms, 30 k-points, bands at 14 k-points) on 16 vCPUs (AMD EPYC), summing to 12 min.", "r²SCAN single point with band energies, 2 runs (48 atoms, bands at 1 k-point): 15 s (15 k-points) and 20 s (18 k-points) on 4 vCPUs (AMD EPYC).", "HSE06 single point with band energies (48 atoms, 18 k-points, bands at 1 k-point): 42 s on 32 vCPUs (AMD EPYC).", "HSE06 single point, 2 runs (cell with vacuum): 2.5 min (96 atoms, 3 k-points) and 4.2 min (144 atoms, 2 k-points) on 16 vCPUs (AMD EPYC).", "Together these used 27 vCPU-hours.", "These runs were for 4 cuts of its faces together."]}}